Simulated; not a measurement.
{"formula": "Mg3IrPd2Sn3", "space_group": "P-62m", "property": "plasma frequency and Fermi velocity", "method": {"name": "r²SCAN", "program": "The DFT code and BoltzTraP2 26.3.1", "known_error": "In our tests on 28 metals, its plasma frequencies missed the measured ones by 13% in the median and were mostly too high, most of all in the magnets Fe and FeSn, at 1.7 and 2.6 times the measured."}, "notes": ["BoltzTraP2 interpolated the bands from 285 irreducible k-points. The sums over the Fermi surface are at 300 K, without spin–orbit coupling. The plasma frequency is Drude's, unscreened. All electrons are taken to have one mean free path λ, which isn't calculated. Correlations that make electrons heavier are left out."], "structure": {"cell": {"a": 7.598, "c": 3.319}, "sites": [["Mg", "3f", 0.2757, 0, 0], ["Ir", "1b", 0, 0, 0.5], ["Pd", "2c", "1/3", "2/3", 0], ["Sn", "3g", 0.6291, 0, 0.5]], "relaxed_in": "r²SCAN", "starting_structure": "a calculated one from the Alexandria database"}, "values": {"plasma_frequency_eV": 4.26, "rms_fermi_velocity_1e5_m_per_s": 6.57, "resistivity_times_mean_free_path_1e-16_ohm_m2": 19.7, "lowest_plasma_frequency_eV": 4.09, "highest_plasma_frequency_eV": 4.58, "resistivity_times_mean_free_path_along_best_axis_1e-16_ohm_m2": 14.7, "resistivity_times_mean_free_path_along_worst_axis_1e-16_ohm_m2": 23.7}, "ground_state": {"method": "r²SCAN", "program": "dft", "energy_above_hull_meV_per_atom": 99, "magnetic_order": "none"}, "notes_on_the_results": {"notes": ["The plasma frequency is 4.09 eV in the ab plane and 4.58 along c, with a root mean square of 4.26. On their own k-mesh, these sums have 0.30 states per eV and atom at the Fermi level.", "The resistivity times λ is 23.7 × 10⁻¹⁶ Ω m² in the ab plane and 14.7 along c, with a harmonic mean of 19.7."]}, "run_times": {"this_property": ["r²SCAN single point with band energies (9 atoms, 324 k-points, bands at 56 k-points): 47 s on 4 vCPUs (Intel Xeon).", "r²SCAN single point with band energies, 4 runs (9 atoms, 324 k-points): from 10 s (bands at 132 k-points) to 19 s (bands at 320 k-points) on 16 vCPUs (AMD EPYC), summing to 63 s.", "BoltzTraP2, band interpolation and Boltzmann transport, 3 runs (9 atoms, 5 bands): from 7 s (56 irreducible k-points) to 10 s (285 irreducible k-points) on 4 vCPUs (AMD EPYC), summing to 24 s.", "Together these used 22 vCPU-minutes."]}}